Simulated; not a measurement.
{"formula": "C2H8CdCl3N", "space_group": "P2_1/c", "property": "orbital make-up of the electronic states", "method": {"name": "r²SCAN+rVV10, with Löwdin's projections of the states", "program": "our DFT code", "known_error": "In our tests on 61 crystals, our DFT code and VASP agreed within 0.05 eV on a centre and 1 point on a share nine times in ten, but another choice of orbitals often changes a share by 10 to 60% of itself, and typically moves a centre by 0.1 eV, or by 0.3 for an early metal's d and 0.7 for a metal's p."}, "notes": ["Our DFT code projects the states on free atoms' orbitals, made orthogonal by Löwdin's method, and our own script averages over energy, so counts and shares are approximate.", "A shell's centre is the mean energy of the middle 80% of its filled states, over all its element's atoms, and its marks are the means around their 10% and 90% points. Its count includes its share of the bonds, so a formally empty shell has one too.", "In our tests against measurement (in arXiv:1505.05245 and arXiv:2007.11150), r²SCAN put the d states of Zn and Cd 1.6 to 3.2 eV too high.", "Energies are from the valence-band top, and states are counted down to −12 eV, or −17 for Cd 4d. A shell may have gaps between its marks, so its centre is a mean and needn't be a level. Weight in a distant band can pull a mark far out, and the centre too.", "The shares of the highest filled and the lowest empty state are means over any states that are degenerate with them. Those within 0.3 eV can differ, since a flatter band nearby can outweigh that state.", "The remaining notes are on the crystal's structure and ground state.", "The gap in r²SCAN+rVV10 is typically 20 to 30% too narrow, by our tests."], "caution": "Some of these results are doubtful; see the notes after them.", "structure": {"cell": {"a": 8.474, "b": 13.033, "c": 6.676, "beta": 98.38}, "sites": [["N", "4e", 0.2227, 0.0567, 0.1819], ["H", "4e", 0.1133, 0.035, 0.4412], ["H", "4e", 0.1183, 0.0769, 0.0921], ["H", "4e", 0.1895, 0.1606, 0.412], ["H", "4e", 0.2368, 0.5211, 0.6659], ["H", "4e", 0.3232, 0.0568, 0.4879], ["H", "4e", 0.3435, 0.1926, 0.129], ["H", "4e", 0.3569, 0.0925, 0.9494], ["H", "4e", 0.4683, 0.0847, 0.1979], ["Cd", "4e", 0.2003, 0.7414, 0.0234], ["C", "4e", 0.2114, 0.0789, 0.3973], ["C", "4e", 0.3577, 0.1105, 0.1085], ["Cl", "4e", 0.0126, 0.1677, 0.7789], ["Cl", "4e", 0.1949, 0.5963, 0.2878], ["Cl", "4e", 0.4035, 0.6615, 0.8088]], "relaxed_in": "r²SCAN+rVV10", "starting_structure": "a calculated one from the Materials Project"}, "values": {"filled_shells": {"N 2p": {"electrons_per_atom": 3.5, "centre_eV": -6.87, "lower_mark_eV": -10.0, "upper_mark_eV": -3.4}, "H 1s": {"electrons_per_atom": 0.6, "centre_eV": -5.01, "lower_mark_eV": -10.3, "upper_mark_eV": -3.2}, "Cd 4d": {"electrons_per_atom": 10.0, "centre_eV": -6.38, "lower_mark_eV": -6.6, "upper_mark_eV": -5.9}, "C 2p": {"electrons_per_atom": 3.1, "centre_eV": -4.26, "lower_mark_eV": -7.1, "upper_mark_eV": -3.1}, "Cl 3p": {"electrons_per_atom": 5.7, "centre_eV": -1.04, "lower_mark_eV": -2.8, "upper_mark_eV": -0.2}}, "shares_within_0.3_eV_of_the_valence_band_top_percent": {"Cl 3p": 94, "Cd 4d": 5, "C 2p": 1, "the rest": 1}, "shares_within_0.3_eV_of_the_conduction_band_bottom_percent": {"Cl 3p": 20, "H 1s": 8, "C 2p": 1, "N 2p": 1, "the rest": 70}, "shares_of_the_highest_filled_state_percent": {"Cl 3p": 93, "Cd 4d": 6}, "shares_of_the_lowest_empty_state_percent": {"Cl 3p": 17, "H 1s": 11, "N 2p": 1, "C 2p": 1, "the rest": 70}}, "ground_state": {"method": "r²SCAN+rVV10", "program": "our DFT code", "energy_above_hull_meV_per_atom": 62, "magnetic_order": "none"}, "notes_on_the_results": {"notes": ["What a shell has below the lowest energy that is counted, as in the 2s bands of N, O and F, is left out, so its count can be short. That limit may run through a band here, so the marks and centres of N 2p and H 1s may depend on it.", "The rest of the states lies in shells that aren't named, such as most elements' outer s, or in no orbital, as between the atoms. At the conduction-band bottom it is so large that the named shells are a poor description. Most metals' empty p shells aren't projected on, so their neighbours' counts and shares take in part of that weight."]}, "run_times": {"this_property": ["Our DFT code, r²SCAN+rVV10 single point with density of states (60 atoms, 36 k-points, 315-point k-mesh for the density of states): 1.9 min on 16 vCPUs (AMD EPYC)."]}}